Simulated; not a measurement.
{"formula": "C12H12Cu3N8", "space_group": "P-1", "property": "effective masses", "method": {"name": "r²SCAN+rVV10 without spin–orbit coupling or phonons, as the bare bands' conductivity masses, averaged over each edge's carriers at 300 K", "program": "The DFT code and BoltzTraP2 26.3.1", "known_error": "We have no test on magnets or on bands as narrow as its electrons', whose masses depend strongly on the functional, and whose real carriers often hop as small polarons."}, "notes": ["A carrier's mass is the harmonic mean over directions.", "The distance to the next band is the least at one k-point, among the states within 0.1 eV of the edge.", "A density-of-states mass is that of one band with both spins which would hold as many carriers.", "The moments are held in their order, which a real crystal may have lost at 300 K. Another order, even of nearly the same energy, can halve or double a heavy mass.", "Values are capped at 50 mₑ. A heavier mass is only rough, and the interpolation's noise can make it far too light.", "Coordinates of k are in the reciprocal axes of the conventional cell.", "The remaining notes are on the crystal's structure and ground state.", "Without a U, the gap in r²SCAN+rVV10 of a compound with moments on an open d shell can be several times too narrow.", "r²SCAN+rVV10 can choose the wrong magnetic order, or give one to a crystal that really has none."], "caution": "Some of these results are doubtful; see the notes after them.", "structure": {"cell": {"a": 5.426, "b": 6.462, "c": 10.017, "alpha": 105.51, "beta": 89.34, "gamma": 90.46}, "sites": [["Cu", "1a", 0, 0, 0], ["Cu", "1c", 0, 0.5, 0], ["Cu", "1f", 0.5, 0, 0.5], ["C", "2i", 0.0467, 0.4205, 0.7025], ["C", "2i", 0.0708, 0.6952, 0.4141], ["C", "2i", 0.2195, 0.9525, 0.7384], ["C", "2i", 0.2817, 0.7248, 0.236], ["C", "2i", 0.453, 0.8039, 0.8592], ["C", "2i", 0.435, 0.213, 0.2668], ["N", "2i", 0.0888, 0.5979, 0.1839], ["N", "2i", 0.2336, 0.9105, 0.8622], ["N", "2i", 0.2782, 0.7884, 0.3748], ["N", "2i", 0.4155, 0.8819, 0.6574], ["H", "2i", 0.0234, 0.7146, 0.5213], ["H", "2i", 0.0668, 0.0339, 0.7078], ["H", "2i", 0.217, 0.5101, 0.7127], ["H", "2i", 0.2623, 0.287, 0.3065], ["H", "2i", 0.4238, 0.7703, 0.173], ["H", "2i", 0.4856, 0.253, 0.0551]], "relaxed_in": "r²SCAN+rVV10", "starting_structure": "a measured one from the Crystallography Open Database"}, "values": {"electron_mass_mₑ": "over 50", "electron_masses_by_direction_mₑ": {"at 19° from the normal to the ab plane": 37, "at 19° from [110]": "over 50", "at 6° from [1−10]": "over 50"}, "electron_mass_within_layers_mₑ": "over 50", "electron_density_of_states_mass_mₑ": 14, "effective_density_of_conduction_states_at_300_K_per_cm3": 1.4e+21, "conduction_bottom_at": "near k = (0.22, 0.33, 0.32)", "distance_to_the_next_conduction_band_of_its_spin_eV": 1.99, "distance_to_the_conduction_bottom_of_the_other_spin_eV": 2.02, "hole_mass_mₑ": 2.2, "hole_masses_by_direction_mₑ": {"at 2° from b": 0.86, "at 9° from the normal to the ab plane": 5.9, "at 8° from the normal to the bc plane": 20}, "hole_mass_within_layers_mₑ": 3.8, "hole_density_of_states_mass_mₑ": 2.2, "effective_density_of_valence_states_at_300_K_per_cm3": 8.1e+19, "valence_top_at": "Γ", "distance_to_the_next_valence_band_of_its_spin_eV": 0.45, "distance_to_the_valence_top_of_the_other_spin_eV": 0.07}, "ground_state": {"method": "r²SCAN+rVV10", "program": "dft", "energy_above_hull_meV_per_atom": 207, "magnetic_order": "ferromagnetic", "kind_of_order_is_decided_in_this_method": false}, "notes_on_the_results": {"notes": ["Electrons, whose edge lies at a point near k = (0.22, 0.33, 0.32): 36.7 mₑ at 19° from the normal to the ab plane, 86 at 19° from [110] and 350 at 6° from [1−10], with a harmonic mean of 72. Within the layers the mass runs from 36.9 mₑ at 19° from the normal to the ab plane to 89 at 28° from [110], with a harmonic mean of 52, or 42.5 with the heavier counted as 50. Their density-of-states mass, that of one band with both spins which would hold as many carriers as all their valleys do, is 14.3 mₑ. At the edge's own wavevector, the next band of its spin lies 2.31 eV higher. Among the states within 0.1 eV of the edge, that vertical distance falls to about 1.99 eV. The other spin's edge lies about 2.02 eV higher.", "The gap of these bands, 1.19 eV, is well under HSE06's, 3.05, but HSE06 can overstate the gaps of such compounds, so either may be the nearer.", "The remaining notes are on the crystal's structure and ground state.", "Its volume ends 6% smaller than in the measured structure from which it began. The calculation leaves out thermal and zero-point expansion.", "The magnetic order is undecided, since the lowest states are too close to rank with confidence."]}, "run_times": {"this_property": ["r²SCAN+rVV10 single point with band energies, 6 runs (35 atoms, 144 k-points, spin-polarised): from 30 s (bands at 1 k-point) to 75 s (bands at 320 k-points) on 16 vCPUs (AMD EPYC), summing to 5.8 min.", "BoltzTraP2, band interpolation and Boltzmann transport (35 atoms, 3 bands, 611 irreducible k-points): 10 s on 4 vCPUs (Intel Xeon).", "Together these used 93 vCPU-minutes."]}}